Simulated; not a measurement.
{"material": "Ti(0001) on Al-ended V₂AlC(0001) (211 MAX structure)", "family": "metal films on ceramics with which they would react", "design": {"metal": "Ti(0001)", "substrate": "V2AlC(0001):Al"}, "interface": "Ti(0001) on Al-ended V₂AlC(0001) (211 MAX structure)", "metal_structure": "hcp", "model": "A clean film on a clean face, at 0 K. It is strained to a common cell with at least six of its atoms to a layer, and never to a smaller one or a multiple of that, even where the two lattices match, so it usually meets the face at many different sites. The work of adhesion is the work to part them, or twice the metal's surface energy if that is less. The contact angle follows from it by the Young–Dupré equation.", "method": "r²SCAN+rVV10 with PAW at 450 eV, in the DFT code. The learned potential PET-MAD searched for the face's reconstruction and the film's placing, and DFT relaxed the lowest that it found, with the ceramic's lower half held and the film's outer layers rigid. There is no dipole correction. Each material's crystal and surface energy, and an insulator's band edges, were calculated once beforehand, and aren't among this design's timed runs.", "check_against_measurements": {"summary": "This method failed its check. On 45 pairs that would react, changes in the work of adhesion were 1.3 J/m² from those of liquid drops, mostly read at second hand, where 0.45 was allowed and predicting none gives 0.94. Under half of the large changes had the right sign. The drops' works were divided by 0.78, for temperature. A real drop lies on the products of its reaction, while this film lies on the unreacted crystal. The angle was not scored, and the height and any barrier are unchecked.", "properties": {}}, "warnings": ["This face's ending names its highest atoms, or an ionic crystal's highest cation, which needn't make up its whole outer plane."], "caution": "Some of these results are doubtful; see the notes after them.", "work_of_adhesion_J_per_m2": 4.4, "work_to_part_J_per_m2": 4.4, "work_to_part_before_sides_relax_J_per_m2": 4.91, "work_to_part_by_PET_MAD_J_per_m2": 3.96, "given_back_as_sides_relax_J_per_m2": {"film": 0.51, "ceramic": 0.0}, "contact_angle_degrees": 34, "metal_surface_energy_J_per_m2": 2.4, "ceramic_surface_energy_mean_of_both_faces_J_per_m2": 2.72, "first_layer_above_highest_ceramic_atom_angstrom": 2.29, "first_layer_to_nearest_ceramic_atom": {"Ti–Al": {"least_angstrom": 2.8, "mean_angstrom": 2.81, "film_atoms": 7, "film_atoms_near_the_least": 7, "near_means_within_angstrom": 0.35}, "Ti–V": {"least_angstrom": 4.41, "mean_angstrom": 4.46, "film_atoms": 7, "film_atoms_near_the_least": 7, "near_means_within_angstrom": 0.35}, "Ti–C": {"least_angstrom": 5.77, "mean_angstrom": 5.8, "film_atoms": 7, "film_atoms_near_the_least": 7, "near_means_within_angstrom": 0.35}}, "in_the_top_angstrom_of_a_cell_of_the_bare_face": "1 Al", "area_angstrom2": 50.3, "film_principal_strains": [-0.0164, -0.0164], "angle_as_laid_between_film_shortest_in_plane_bond_and_face_shortest_repeat_degrees": 21.8, "k_mesh": [4, 4, 1], "crystals": ["V₂AlC is indexed in P63/mmc, with a = 2.880 Å, c = 13.098 Å, as DFT relaxed it. It started from the Materials Project's entry mp-1025497, which PET-MAD relaxed first."], "structure_relaxed_by_PET_MAD": {"cell_angstrom": [[-7.2, 2.494, 0.0], [-5.76, -4.988, 0.0], [0.0, 0.0, 31.336]], "elements": ["Al", "Al", "Al", "Al", "Al", "Al", "Al", "V", "V", "V", "V", "V", "V", "V", "C", "C", "C", "C", "C", "C", "C", "V", "V", "V", "V", "V", "V", "V", "Al", "Al", "Al", "Al", "Al", "Al", "Al", "V", "V", "V", "V", "V", "V", "V", "C", "C", "C", "C", "C", "C", "C", "V", "V", "V", "V", "V", "V", "V", "Ti", "Ti", "Ti", "Ti", "Ti", "Ti", "Ti", "Ti", "Ti", "Ti", "Ti", "Ti", "Ti", "Ti", "Ti", "Ti", "Ti", "Ti", "Ti", "Ti", "Ti", "Ti", "Ti", "Ti", "Ti", "Ti", "Ti", "Ti"], "positions_angstrom": [[-4.326, 0.83, 16.455], [-8.634, -1.657, 16.438], [-7.211, -4.151, 16.455], [-5.756, -1.664, 16.457], [-11.529, -1.675, 16.457], [-2.887, -1.679, 16.439], [-7.217, 0.837, 16.439], [-8.643, -3.328, 14.291], [-7.198, -0.834, 14.291], [-5.762, -3.327, 14.287], [-4.322, -0.832, 14.291], [-10.085, -0.836, 14.291], [-1.443, -0.829, 14.291], [-5.762, 1.661, 14.291], [-10.084, -2.496, 13.157], [-8.644, -0.002, 13.162], [-7.204, -2.496, 13.157], [-5.764, -0.001, 13.157], [-4.324, -2.496, 13.157], [-2.884, -0.001, 13.157], [-0.004, -0.002, 13.157], [-4.323, 0.828, 12.029], [-8.643, -1.665, 12.03], [-7.203, -4.16, 12.029], [-5.763, -1.666, 12.029], [-11.523, -1.666, 12.029], [-2.882, -1.667, 12.03], [-7.204, 0.828, 12.03], [-8.64, -3.325, 9.853], [-7.2, -0.831, 9.853], [-5.76, -3.325, 9.853], [-4.32, -0.831, 9.853], [-10.08, -0.831, 9.853], [-1.44, -0.831, 9.853], [-5.76, 1.663, 9.853], [-4.322, 0.833, 7.694], [-8.642, -1.661, 7.694], [-7.202, -4.155, 7.694], [-5.762, -1.661, 7.694], [-11.522, -1.661, 7.694], [-2.882, -1.661, 7.694], [-7.202, 0.833, 7.694], [-10.082, -2.492, 6.545], [-8.642, 0.002, 6.545], [-7.202, -2.492, 6.545], [-5.762, 0.002, 6.545], [-4.322, -2.492, 6.545], [-2.882, 0.002, 6.545], [-5.762, -4.986, 6.545], [-8.642, -3.323, 5.5], [-7.202, -0.829, 5.5], [-5.762, -3.323, 5.5], [-4.322, -0.829, 5.5], [-10.082, -0.829, 5.5], [-1.442, -0.829, 5.5], [-5.762, 1.665, 5.5], [-10.056, -0.929, 18.735], [-7.138, -0.771, 18.731], [-4.241, -0.858, 18.732], [-8.662, -3.245, 18.725], [-5.762, -3.335, 18.691], [-8.737, 1.677, 18.729], [-11.585, -3.396, 18.729], [-10.645, -2.578, 21.118], [-8.126, -1.6, 21.101], [-5.439, -0.441, 21.112], [-2.701, 0.498, 21.102], [-5.785, -3.329, 21.25], [-10.314, 0.323, 21.114], [-7.544, 1.259, 21.108], [-9.691, -1.313, 23.522], [-7.017, -0.244, 23.522], [-4.343, 0.825, 23.522], [-7.428, -3.095, 23.522], [-4.754, -2.026, 23.522], [-9.28, 1.537, 23.522], [-12.366, -2.382, 23.522], [-10.72, -2.62, 25.836], [-8.046, -1.551, 25.836], [-5.372, -0.482, 25.836], [-2.697, 0.587, 25.836], [-5.783, -3.332, 25.836], [-10.308, 0.231, 25.836], [-7.634, 1.3, 25.836]]}, "structure_relaxed_by_DFT": {"cell_angstrom": [[-7.2, 2.494, 0.0], [-5.76, -4.988, 0.0], [0.0, 0.0, 31.336]], "elements": ["Al", "Al", "Al", "Al", "Al", "Al", "Al", "V", "V", "V", "V", "V", "V", "V", "C", "C", "C", "C", "C", "C", "C", "V", "V", "V", "V", "V", "V", "V", "Al", "Al", "Al", "Al", "Al", "Al", "Al", "V", "V", "V", "V", "V", "V", "V", "C", "C", "C", "C", "C", "C", "C", "V", "V", "V", "V", "V", "V", "V", "Ti", "Ti", "Ti", "Ti", "Ti", "Ti", "Ti", "Ti", "Ti", "Ti", "Ti", "Ti", "Ti", "Ti", "Ti", "Ti", "Ti", "Ti", "Ti", "Ti", "Ti", "Ti", "Ti", "Ti", "Ti", "Ti", "Ti", "Ti"], "positions_angstrom": [[-4.325, 0.83, 16.422], [-8.622, -1.655, 16.403], [-7.221, -4.16, 16.42], [-5.76, -1.649, 16.421], [-11.515, -1.678, 16.419], [-2.891, -1.688, 16.403], [-7.225, 0.846, 16.403], [-8.642, -3.328, 14.25], [-7.2, -0.83, 14.251], [-5.763, -3.327, 14.251], [-4.325, -0.832, 14.25], [-10.083, -0.836, 14.251], [-1.447, -0.831, 14.25], [-5.762, 1.662, 14.25], [-10.083, -2.496, 13.13], [-8.644, -0.001, 13.132], [-7.203, -2.495, 13.132], [-5.763, -0.0, 13.13], [-4.324, -2.495, 13.132], [-2.884, -0.001, 13.13], [-0.004, -0.0, 13.133], [-4.324, 0.831, 12.001], [-8.643, -1.664, 12.002], [-7.203, -4.157, 12.002], [-5.764, -1.664, 12.002], [-11.525, -1.662, 12.002], [-2.885, -1.664, 12.002], [-7.204, 0.832, 12.002], [-8.64, -3.325, 9.853], [-7.2, -0.831, 9.853], [-5.76, -3.325, 9.853], [-4.32, -0.831, 9.853], [-10.08, -0.831, 9.853], [-1.44, -0.831, 9.853], [-5.76, 1.663, 9.853], [-4.322, 0.833, 7.694], [-8.642, -1.661, 7.694], [-7.202, -4.155, 7.694], [-5.762, -1.661, 7.694], [-11.522, -1.661, 7.694], [-2.882, -1.661, 7.694], [-7.202, 0.833, 7.694], [-10.082, -2.492, 6.545], [-8.642, 0.002, 6.545], [-7.202, -2.492, 6.545], [-5.762, 0.002, 6.545], [-4.322, -2.492, 6.545], [-2.882, 0.002, 6.545], [-5.762, -4.986, 6.545], [-8.642, -3.323, 5.5], [-7.202, -0.829, 5.5], [-5.762, -3.323, 5.5], [-4.322, -0.829, 5.5], [-10.082, -0.829, 5.5], [-1.442, -0.829, 5.5], [-5.762, 1.665, 5.5], [-10.042, -0.931, 18.716], [-7.147, -0.743, 18.719], [-4.243, -0.839, 18.717], [-8.682, -3.249, 18.717], [-5.766, -3.329, 18.663], [-8.758, 1.67, 18.718], [-11.576, -3.398, 18.716], [-10.632, -2.568, 21.092], [-8.118, -1.587, 21.052], [-5.44, -0.436, 21.096], [-2.684, 0.503, 21.098], [-5.773, -3.331, 21.22], [-10.294, 0.329, 21.047], [-7.544, 1.25, 21.047], [-9.685, -1.313, 23.461], [-7.011, -0.244, 23.461], [-4.336, 0.825, 23.461], [-7.422, -3.094, 23.461], [-4.748, -2.026, 23.461], [-9.274, 1.538, 23.461], [-12.359, -2.382, 23.461], [-10.714, -2.619, 25.774], [-8.039, -1.55, 25.774], [-5.365, -0.482, 25.774], [-2.691, 0.587, 25.774], [-5.777, -3.332, 25.774], [-10.302, 0.231, 25.774], [-7.628, 1.3, 25.774]]}, "notes_on_the_results": {"warnings": ["The first layer's atoms have moved sideways against one another by 1.0 Å in rms, so that layer has turned or rearranged under the rest of the film, and the results are for that structure. In PET-MAD this placing takes 3.96 J/m² to part, against a median of 3.71 for all 16.", "Relaxed from where they part, the two sides would give 4.85 J/m². The work to part is less, since a side lies lower when it's relaxed as it was first made.", "By PET-MAD's energies of known phases, these two would react, by 0.15 eV an atom. This is their contact before any new phase has grown."]}, "run_times": ["search of a film's placings with PET-MAD (84 atoms): 76 s on 16 vCPUs (AMD EPYC).", "r²SCAN+rVV10 relaxation of a slab, 5 runs (28 to 84 atoms): 60 to 226 s each on 16 vCPUs (AMD EPYC, Intel Xeon)."]}